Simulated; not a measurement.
{"formula": "Ca2Pd3P3", "space_group": "Immm", "property": "orbital make-up of the electronic states", "method": {"name": "r²SCAN, with Löwdin's projections of the states", "program": "our DFT code", "known_error": "In our tests on 61 crystals, our DFT code and VASP agreed within 0.05 eV on a centre and 1 point on a share nine times in ten, but another choice of orbitals often changes a share by 10 to 60% of itself, and typically moves a centre by 0.1 eV, or by 0.3 for an early metal's d and 0.7 for a metal's p."}, "notes": ["Our DFT code projects the states on free atoms' orbitals, made orthogonal by Löwdin's method, and our own script averages over energy, so counts and shares are approximate.", "A shell's centre is the mean energy of the middle 80% of its filled states, over all its element's atoms, and its marks are the means around their 10% and 90% points. Its count includes its share of the bonds, so a formally empty shell has one too.", "Energies are from the Fermi level, and states are counted down to −12 eV, or −17 for P 3p. A shell may have gaps between its marks, so its centre is a mean and needn't be a level. Weight in a distant band can pull a mark far out, and the centre too.", "Densities of states are of both spins, and are converged to about 5%, except beside narrow peaks and in dips. Those at the Fermi level are averaged over about 0.1 eV, so beside a steep edge they take in its tail.", "The rest of the states lies in shells that aren't named, such as most elements' outer s, or in no orbital, as between the atoms. Most metals' empty p shells aren't projected on, so their neighbours' counts and shares take in part of that weight.", "The empty d shell of Ca is projected on for the shares, and not for the counts.", "The d shell of Ca is wide enough to take in part of the neighbours' states, so its weight at the Fermi level can be too high."], "structure": {"cell": {"a": 4.071, "b": 4.113, "c": 34.006}, "sites": [["Ca", "4i", 0, 0, 0.1775], ["Ca", "4j", 0.5, 0, 0.4279], ["Pd", "2a", 0, 0, 0], ["Pd", "2c", 0.5, 0.5, 0], ["Pd", "4j", 0.5, 0, 0.1108], ["Pd", "4j", 0.5, 0, 0.2488], ["P", "4i", 0, 0, 0.2901], ["P", "4i", 0, 0, 0.3548], ["P", "4j", 0.5, 0, 0.0416]], "relaxed_in": "r²SCAN", "starting_structure": "a calculated one, made by putting other elements into a structure from the Materials Project or the Crystallography Open Database and relaxing it with the learned potential PET-OMat"}, "values": {"filled_shells": {"Pd 4d": {"electrons_per_atom": 9.3, "centre_eV": -3.53, "lower_mark_eV": -5.6, "upper_mark_eV": -1.6}, "P 3p": {"electrons_per_atom": 4.0, "centre_eV": -4.05, "lower_mark_eV": -6.8, "upper_mark_eV": -0.8}}, "states_at_the_fermi_level_per_eV_per_atom": 0.26, "mean_states_per_eV_per_atom_in_ranges_from_the_fermi_level": {"−1.5 to 0 eV": 0.46, "−0.3 to 0 eV": 0.42, "0 to 0.3 eV": 0.22, "0 to 1.5 eV": 0.26}, "shares_at_the_fermi_level_percent": {"P 3p": 39, "Pd 4d": 37, "Ca 3d": 14, "the rest": 10}, "states_at_the_fermi_level_per_eV_per_atom_of_its_element": {"Ca 3d": 0.15, "Pd 4d": 0.25, "P 3p": 0.27}}, "ground_state": {"method": "r²SCAN", "program": "our DFT code", "energy_above_hull_meV_per_atom": 0, "magnetic_order": "none"}, "notes_on_the_results": {"notes": ["Within 1.5 eV of the Fermi level the density of states, per eV and atom and averaged over about 0.1 eV, is highest (0.65) at the lower end of that range. Within 1.5 eV of the Fermi level it is lowest (0.21) at +0.15 eV."]}, "run_times": {"this_property": ["Our DFT code, r²SCAN single point with density of states, 2 runs (16 atoms, 9×9×9 k-mesh, 16×16×16 k-mesh for the density of states): 2.0 min each on 16 vCPUs (AMD EPYC).", "Of these, the runs added for the analysis of the shells (methods run: r²SCAN) used 32 vCPU-minutes.", "Of these, the runs added for the analysis of the Fermi level (methods run: r²SCAN) used 31 vCPU-minutes.", "A calculation may also rest on runs that weren't added for it."]}}